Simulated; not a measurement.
{"reaction": "Si(CH2tBu)(NMe2)3 → Si(NMe2)3 + CH2tBu", "what": "Loss of CH2tBu from tris(dimethylamino)(neopentyl)silane as a radical, in the gas", "ligands": {"CH2tBu": "neopentyl", "NMe2": "dimethylamido"}, "about": "Each species is calculated as one uncharged molecule in vacuum, in its lowest form found, whatever its form in a real solid, liquid or vapour. Molecules are chosen to fill series, and some have never been made.", "series": ["Loss of CH2tBu from M(CH2tBu)(NMe2)3 as a radical, in the gas", "Loss of X from Si(NMe2)3X as a radical, in the gas", "Loss of CH2tBu from Si(CH2tBu)Z3 as a radical, in the gas"], "method": {"program": "The DFT code, in Gaussian basis sets, with all electrons and scalar relativity (X2C).", "structures": "Shapes, conformers and spins were searched with the learned potential OrbMol-v2. The lowest few of each spin were then relaxed in PBE0-D3(BJ), which also gave the harmonic vibrations. That used x2c-TZVPPall on C and H, and the energies' basis on other atoms.", "energies": "Single points on those structures, each with a search for lower electronic states, in x2c-TZVPPall (quadruple zeta from K on) with added diffuse functions, and with no counterpoise correction. Open shells are unrestricted, and so is a singlet where that lowers it. Each species has the spin that is lowest in ωB97M-V, which is the main method. ωB97M(2) is a double hybrid.", "CCSD(T)": "On restricted Hartree–Fock orbitals, in x2c-TZVPPall, plus MP2's change on going to x2c-QZVPPall with added diffuse functions. Hf to Hg instead have cc-pwCVTZ-PP and cc-pwCVQZ-PP, with core potentials. The valence is correlated, with any shells just under it, and the rest is frozen. It isn't extrapolated to a complete basis.", "thermal_terms": "An ideal gas at 1 bar, of rigid rotors with PBE0-D3(BJ)'s unscaled harmonic vibrations. The entropy of modes under about 100 cm⁻¹ is damped by Grimme's formula. Only one conformer counts, so entropies and free energies of floppy molecules are rough. All the methods share these terms, and the spin–orbit shift.", "charges_and_bond_orders": "Intrinsic charges and spin populations come from the DFT code's own form of intrinsic atomic orbitals, and bond orders are Wiberg–Mayer indices in similar orbitals.", "spin_orbit_coupling": "Only degenerate radicals' first-order lowering is counted, from their PBE0 orbitals, or for a free atom from the DFT code's built-in PBE atom."}, "check_against_measurements": "On 36 measured main-group bond enthalpies (nearly all to H, halogens or alkyls, and none of them to Ga or In), ωB97M-V is off by a mean of 10 kJ/mol (3.1%), and passes the marks that were set beforehand. Its changes between like molecules are 18% off, and 40 of the 40 clear ones have the right sign. The other methods' mean errors are PBE0-D3(BJ) 4.7% on 39, r²SCAN-D4 5.4% on 39, ωB97M(2) 3.3%, CCSD(T) 3.3% on 38. Cases that the two ωB97M functionals were probably fitted to don't count for those.", "check_of_the_search": "Of 139 random reactions that were searched again, with 2.5 times the effort and other random starts, 0 of 263 species and 2 of 32 saddles came out over 4 kJ/mol lower. The largest fall in a barrier was 41 kJ/mol (13%). The reaction enthalpies moved by a mean of 0.1 kJ/mol (0.04%). That leaves out 1 whose repeat hadn't ended.", "products_less_reactants": {"enthalpy_at_298_K_kJ_per_mol": {"ωB97M-V": 381.2, "PBE0-D3(BJ)": 350.2, "r²SCAN-D4": 329.8, "ωB97M(2)": 375.8, "CCSD(T)": 369.7}, "agreement": "The 5 values agree on its sign. They span 51 kJ/mol, or 13% of ωB97M-V's.", "its_parts_kJ_per_mol": {"ωB97M-V electronic energy": 396.4, "spin–orbit shift": 0.0, "PBE0-D3(BJ) zero-point energy": -20.5, "heating to 298 K": 5.3}, "PBE0-D3(BJ)_entropy_at_298_K_J_per_mol_K": 238, "ωB97M-V_Gibbs_energy_at_1_bar_kJ_per_mol": {"298 K": 310, "500 K": 262, "700 K": 214}, "D3(BJ)_dispersion's_part_of_PBE0's_value_kJ_per_mol": 33.5}, "the_broken_bond_in_PBE0-D3(BJ)": {"ligand": "CH2tBu", "distances_Å": {"Si–C": 1.887}, "bond_order": 0.83, "relaxed_force_constant_N_per_m": 262, "ligand's_intrinsic_charge_e": -0.29, "ligand's_Bader_charge_e": -0.7, "electronic_energy_to_part_the_unrelaxed_fragments_kJ_per_mol": 419, "their_relaxation_afterwards_kJ_per_mol": {"the rest": -11, "the ligand": -43}}, "ceilings_on_the_rate": {"method": "A rough ceiling, as no path was searched: the equilibrium constant, times the rate at which the two products would rejoin if every collision of hard spheres 5 Å across did so, and at most kT/h. A barrier to rejoining, a change of spin or the need to line up makes the real rate lower, perhaps by powers of ten. It's the forward rate alone, in the high-pressure limit, so a small molecule at a reactor's pressure can be far slower, and a surface far faster. The rates aren't checked against measurements, and an error of 10 kJ/mol changes one 8-fold at 300 °C. The methods share their entropies, whose error can be tenfold too, and isn't in the spread.", "200 °C": {"log10_of_the_rate_per_s": {"ωB97M-V": -19.9, "PBE0-D3(BJ)": -16.5, "r²SCAN-D4": -14.2, "ωB97M(2)": -19.3, "CCSD(T)": -18.6}, "spread_across_methods_in_powers_of_ten": 5.7, "in_ωB97M-V": {"set_by": "the products' parting", "ΔH_kJ_per_mol": 381, "log10_of_the_prefactor_of_exp(−ΔH/RT)_per_s": 22.2}}, "300 °C": {"log10_of_the_rate_per_s": {"ωB97M-V": -12.6, "PBE0-D3(BJ)": -9.8, "r²SCAN-D4": -7.9, "ωB97M(2)": -12.1, "CCSD(T)": -11.6}, "spread_across_methods_in_powers_of_ten": 4.7, "in_ωB97M-V": {"set_by": "the products' parting", "ΔH_kJ_per_mol": 381, "log10_of_the_prefactor_of_exp(−ΔH/RT)_per_s": 22.1}}, "400 °C": {"log10_of_the_rate_per_s": {"ωB97M-V": -7.5, "PBE0-D3(BJ)": -5.1, "r²SCAN-D4": -3.5, "ωB97M(2)": -7.0, "CCSD(T)": -6.6}, "spread_across_methods_in_powers_of_ten": 4.0, "in_ωB97M-V": {"set_by": "the products' parting", "ΔH_kJ_per_mol": 380, "log10_of_the_prefactor_of_exp(−ΔH/RT)_per_s": 22.0}}}, "species": [{"species": "Si(CH2tBu)(NMe2)3", "name": "tris(dimethylamino)(neopentyl)silane", "formula": "C11H29N3Si", "spin": "singlet", "starts_relaxed": {"by the learned potential": 40, "by DFT, until clearly higher": 1}, "in_PBE0-D3(BJ)": {"bonds_to_the_centre": [{"ligand": "CH2tBu", "count": 1, "distances_Å": {"Si–C": 1.887}, "bond_order": 0.83, "relaxed_force_constant_N_per_m": 262, "ligand's_intrinsic_charge_e": -0.29}, {"ligand": "NMe2", "count": 2, "distances_Å": {"Si–N": 1.735}, "bond_order": 0.81, "relaxed_force_constant_N_per_m": 371, "ligand's_intrinsic_charge_e": -0.37}, {"ligand": "NMe2", "count": 1, "distances_Å": {"Si–N": 1.725}, "bond_order": 0.83, "relaxed_force_constant_N_per_m": 411, "ligand's_intrinsic_charge_e": -0.36}], "angles_degrees": {"C–Si–N": [105, 110, 117], "N–Si–N": [104, 105, 116]}, "centre's_charge_e": {"intrinsic": 1.39, "Bader": 3.07}, "dipole_moment_D": 0.42, "highest_filled_level_eV": -5.71, "orbital_gap_eV": 5.43, "zero_point_energy_kJ_per_mol": 1049.9, "entropy_at_298_K_J_per_mol_K": 611, "strongest_harmonic_infrared_bands_[cm⁻¹,km/mol]": [[1018, 366], [1237, 192], [2970, 261], [2978, 327], [3009, 262]], "atoms_Å": "Si 0.000 0.000 0.000; C -2.306 1.412 2.058; C -1.839 -0.009 2.357; C -0.719 0.037 3.393; C -3.009 -0.797 2.946; C -1.358 -0.733 1.085; H -3.154 1.414 1.370; H -2.627 1.909 2.977; H -1.511 2.010 1.609; H 0.127 0.623 3.036; H -0.358 -0.969 3.622; H -1.076 0.485 4.323; H -3.373 -0.330 3.865; H -3.842 -0.845 2.240; H -2.710 -1.821 3.184; H -0.978 -1.716 1.392; H -2.228 -0.955 0.457; C 1.900 -1.183 -1.618; N 0.717 -1.356 -0.811; C -0.050 -2.501 -1.230; H 2.554 -2.062 -1.542; H 2.469 -0.315 -1.285; H 1.664 -1.045 -2.684; H -0.933 -2.637 -0.607; H 0.550 -3.417 -1.157; H -0.388 -2.419 -2.275; C 2.371 0.006 1.441; N 1.325 0.762 0.798; C 1.379 2.163 1.122; H 2.289 -1.050 1.186; H 2.326 0.098 2.536; H 3.363 0.358 1.128; H 1.306 2.337 2.206; H 0.564 2.700 0.641; H 2.327 2.609 0.789; C 0.198 1.947 -1.931; N -0.664 1.224 -1.026; C -2.043 1.301 -1.431; H 1.240 1.864 -1.622; H -0.061 3.014 -1.953; H 0.120 1.571 -2.961; H -2.193 0.924 -2.454; H -2.682 0.723 -0.767; H -2.401 2.339 -1.411"}}, {"species": "Si(NMe2)3", "name": "tris(dimethylamido)silicon", "formula": "C6H18N3Si", "spin": "doublet", "⟨S²⟩_in_ωB97M-V": 0.752, "starts_relaxed": {"by the learned potential": 32, "by DFT, until clearly higher": 1}, "in_PBE0-D3(BJ)": {"bonds_to_the_centre": [{"ligand": "NMe2", "count": 3, "distances_Å": {"Si–N": 1.728}, "bond_order": 0.89, "relaxed_force_constant_N_per_m": 370, "ligand's_intrinsic_charge_e": -0.33}], "angles_degrees": {"N–Si–N": [108, 110]}, "centre's_charge_e": {"intrinsic": 1.02, "Bader": 2.32}, "centre's_intrinsic_spin_population": 0.68, "dipole_moment_D": 0.96, "highest_filled_level_eV": -4.45, "orbital_gap_eV": 3.3, "zero_point_energy_kJ_per_mol": 650.1, "entropy_at_298_K_J_per_mol_K": 510, "strongest_harmonic_infrared_bands_[cm⁻¹,km/mol]": [[1016, 439], [1243, 182], [1325, 171], [2982, 630], [3016, 274]], "atoms_Å": "Si 0.000 0.000 0.000; C -2.294 -1.256 -1.024; N -1.234 -1.208 -0.052; C -1.082 -2.426 0.703; H -3.261 -1.434 -0.537; H -2.355 -0.309 -1.560; H -2.146 -2.060 -1.758; H -0.238 -2.343 1.391; H -0.901 -3.293 0.054; H -1.980 -2.638 1.297; C 0.064 0.941 -2.590; N -0.280 1.191 -1.214; C -0.769 2.521 -0.964; H -0.813 1.019 -3.247; H 0.477 -0.064 -2.700; H 0.816 1.653 -2.955; H -0.973 2.652 0.098; H -1.700 2.715 -1.516; H -0.042 3.284 -1.272; C 1.098 1.516 2.009; N -0.021 0.727 1.562; C -1.047 0.552 2.556; H 1.855 1.578 1.225; H 1.572 1.080 2.899; H 0.791 2.539 2.265; H -0.662 0.051 3.454; H -1.862 -0.047 2.151; H -1.459 1.520 2.874"}}, {"species": "CH2tBu", "name": "neopentyl radical", "formula": "C5H11", "smiles": "[CH2]C(C)(C)C", "spin": "doublet", "⟨S²⟩_in_ωB97M-V": 0.753}], "run_times": ["search over shapes, conformers and spins, with the learned potential OrbMol-v2, 3 runs (16 to 44 atoms): 27 to 411 s each on 4 vCPUs (AMD EPYC).", "PBE0-D3(BJ) relaxations and vibrations, in the DFT code, 2 runs (28 to 44 atoms): 95 to 286 s each on 16 vCPUs (AMD EPYC).", "single points in four functionals, with PBE0's charges and bond orders, in the DFT code, 2 runs (28 to 44 atoms): 55 to 324 s each on 16 vCPUs (AMD EPYC).", "PBE0-D3(BJ) relaxations and vibrations, in the DFT code (16 atoms): 80 s on 4 vCPUs (AMD EPYC).", "single points in four functionals, with PBE0's charges and bond orders, in the DFT code (16 atoms): 75 s on 4 vCPUs (AMD EPYC).", "CCSD(T) in a triple-zeta basis, and MP2 in a quadruple-zeta one, in the DFT code, 2 runs (28 to 44 atoms): 60 to 126 s each on one H200.", "CCSD(T) in a triple-zeta basis, and MP2 in a quadruple-zeta one, in the DFT code (16 atoms): 175 s on 16 vCPUs (AMD EPYC).", "PBE0-D3(BJ) single points of the two unrelaxed fragments, in the DFT code (28 atoms): 11 s on 16 vCPUs (AMD EPYC)."]}